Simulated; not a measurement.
{"formula": "C12H14N2O8S2", "space_group": "P2_1/c", "property": "band gap", "method": {"name": "HSE06, without phonons or spin–orbit coupling, but for the values that name the coupling", "program": "dft", "known_error": "In our tests on crystals of molecules or rare-gas atoms, HSE06's gap was 2 to 4.6 eV narrower than our G₀W₀'s and 3.8 narrower than one measured band gap, though 0.3 above one edge of absorption."}, "notes": ["Coordinates of k are in the reciprocal axes of the conventional cell."], "caution": "The crystal's structure or ground state is in some doubt; see the notes after the results.", "structure": {"cell": {"a": 8.582, "b": 8.328, "c": 10.051, "beta": 90.04}, "sites": [["C", "4e", -0.0067, 0.0494, 0.0635], ["C", "4e", 0.2383, -0.0268, 0.797], ["C", "4e", 0.254, 0.6699, 0.4984], ["C", "4e", 0.3941, 0.5543, 0.2724], ["C", "4e", 0.4092, 0.7015, 0.4769], ["C", "4e", 0.481, 0.6426, 0.3632], ["H", "4e", 0.039, 0.5156, 0.6484], ["H", "4e", 0.0546, 0.1634, 0.0541], ["H", "4e", 0.1642, 0.0413, 0.7308], ["H", "4e", 0.1903, 0.7115, 0.5846], ["H", "4e", 0.3962, 0.1644, 0.1533], ["H", "4e", 0.4458, -0.0044, 0.6833], ["H", "4e", 0.4746, 0.7286, 1.0481], ["O", "4e", 0.0787, 0.2071, 0.3258], ["O", "4e", 0.0459, 0.5461, 0.9508], ["O", "4e", 0.269, 0.1367, 0.4959], ["O", "4e", 0.2467, -0.0282, 0.2946], ["N", "4e", 0.1719, 0.5832, 0.4093], ["S", "4e", 0.1731, 0.0825, 0.3862]], "relaxed_in": "r²SCAN+rVV10", "starting_structure": "a measured one from the Crystallography Open Database"}, "values": {"band_gap_eV": 4.69, "gap_type": "indirect", "valence_top_at": "zone-boundary point k = (0.5, 0.5, 0)", "conduction_bottom_at": "zone-boundary point k = (0, 0.5, 0)", "least_direct_gap_eV": 4.73, "least_direct_gap_at": "zone-boundary point k = (0, 0.5, 0)", "band_gap_with_spin_orbit_eV": 4.69}, "ground_state": {"method": "r²SCAN+rVV10", "program": "dft", "energy_above_hull_meV_per_atom": 301, "band_gap_eV": 3.4, "magnetic_order": "none"}, "notes_on_the_results": {"notes": ["Spin–orbit coupling doesn't change the gap in r²SCAN on this structure, and so is taken not to change HSE06's.", "The remaining notes are on the crystal's structure and ground state.", "The crystal's relaxation moved far from the starting structure.", "Its volume ends 7% smaller and its cell's b ends 14% shorter than in the measured structure from which it began. The calculation leaves out thermal and zero-point expansion."]}, "run_times": {"this_property": ["HSE06 single point with band energies (76 atoms, 8 k-points, bands at 4 k-points): 21 s on 32 vCPUs (Intel Xeon).", "r²SCAN single point, 2 runs (76 atoms): 13 s (3×3×3 k-mesh) and 16 s (60 k-points) on 16 vCPUs (Intel Xeon).", "r²SCAN single point with band energies, 3 runs (76 atoms, 3×3×3 k-mesh): from 15 s (bands at 8 k-points) to 57 s (bands at 48 k-points) on 16 vCPUs (Intel Xeon), summing to 89 s.", "r²SCAN+SOC single point with band energies (76 atoms, 3×3×3 k-mesh, with a search for the band edges over many further k-points): 68 s on 16 vCPUs (Intel Xeon).", "Together these used 61 vCPU-minutes.", "Of these, the runs added for a study of the band edges with spin–orbit coupling (methods run: r²SCAN, r²SCAN+SOC) used 50 vCPU-minutes.", "A calculation may also rest on runs that weren't added for it."]}}